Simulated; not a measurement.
{"formula": "ScMgPt2Ga4", "space_group": "Amm2", "property": "surface energy and work function", "of": {"face": "(0 0 1)", "terminations": ["Mg, with 2 Ga at 0.51 Å beneath it as cut", "Sc, with 2 Ga at 0.53 Å beneath it as cut"]}, "method": {"name": "r²SCAN on a slab", "program": "our DFT code", "known_error": "In our r²SCAN tests, work functions were 0.2 eV too low on average and up to 0.7 (37 faces of 16 crystals), and five elements' mean surface energies within 21% of measurement; compounds' are untested."}, "notes": ["The surface stress is rough: in our test on one face of a metal, it went from 0.8 to 1.9 N/m with the mesh and the thickness.", "The slab's two sides differ, so its energy and stress are their means, and any pair of numbers is in the order of the terminations.", "The slab is bare and stoichiometric. A learned potential (PET-OMat) chose its cut and starting positions, from which r²SCAN relaxed it, with its middle held. A reconstruction may have been missed, and no other thickness was tried.", "The values leave out spin–orbit coupling."], "values": {"mean_surface_energy_J_per_m2": 1.22, "work_function_eV": [3.85, 3.46], "mean_tensile_surface_stress_averaged_over_directions_N_per_m": 0.5, "outer_atoms_move_out_from_slab_middle_A": [{"Mg": -0.25}, {"Sc": -0.28}]}, "structure": {"cell": {"a": 6.84, "b": 4.135, "c": 9.582}, "sites": [["Sc", "2a", 0, 0, 0], ["Mg", "2b", 0.5, 0, 0.1566], ["Pt", "2a", 0, 0, 0.2863], ["Pt", "2b", 0.5, 0, 0.8711], ["Ga", "4c", 0.2012, 0, 0.71], ["Ga", "4c", 0.2997, 0, 0.445]], "relaxed_in": "r²SCAN", "starting_structure": "a calculated one from the Open Quantum Materials Database", "slab": {"atoms": 24, "thickness_A": 14.4, "surface_cell": {"a": 4.14, "b": 6.84, "gamma": 90.0}}}, "ground_state": {"method": "r²SCAN", "program": "our DFT code", "energy_above_hull_meV_per_atom": 12, "magnetic_order": "none"}, "repeats": [{"of": "a slab", "report": ["VASP repeated this slab, with its atoms where our DFT code left them. Its figures, with our DFT code's in brackets, are: surface energy 1.22 J/m² (1.22 J/m²); surface stress 0.5 N/m (0.5 N/m); work function 3.85 and 3.45 eV (3.85 and 3.46 eV).", "Its runs were for 2 slabs together."]}], "notes_on_the_results": {"notes": ["The cut breaks 14.1 Mg–Ga (3.20 Å), 14.1 Sc–Ga (3.20 Å), 7.1 Ga–Ga (2.63 Å), 3.5 Mg–Pt (2.74 Å) and 3.5 Sc–Pt (2.74 Å) bonds per nm², for the two new faces together."]}, "run_times": {"this_property": ["The learned potential PET-OMat, first guess at the structure, which DFT may not use (8 atoms): 10 s on 4 vCPUs (Intel Xeon).", "The learned potential PET-OMat, screening and relaxations of candidate slabs, 4 runs (at most 112 atoms): from 38 s (1 face) to 4.6 min (13 faces) on 16 vCPUs, summing to 6.9 min.", "Our DFT code, r²SCAN relaxation in a fixed cell, 6 runs (cell with vacuum): from 24 s (16 atoms, 81 k-points, 5 steps) to 3.1 min (48 atoms, 25 k-points, 6 steps) on 16 vCPUs, summing to 8.0 min.", "Our DFT code, r²SCAN single point, 11 runs: from 13 s (8 atoms, 1,960 k-points) to 1.7 min (32 atoms, 77 k-points, cell with vacuum) on 16 vCPUs, summing to 9.7 min.", "Together these used 6.6 vCPU-hours.", "These runs were for 6 cuts of its faces together."]}}